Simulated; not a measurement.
{"formula": "AgBi2PuO8", "space_group": "C2/m", "property": "magnetic ground state among collinear orders", "method": {"name": "r²SCAN", "program": "dft", "known_error": "On compounds of Ce, Yb and the actinides in our tests, it told rightly whether a magnet has a net moment or is an antiferromagnet in 29 of 41, and gave moments to 30 of 43 that have no magnetic order."}, "notes": ["The moments are spins alone, and a site's is that within a sphere whose radius is about 0.4 of its atom's shortest bond.", "A label such as O2 counts that element's sites, in the structure's order.", "The values with spin–orbit coupling rest on a further run, with no atom moved and the spins started along c. All the others leave it out. A small change in an actinide's spin doesn't show that the coupling matters little.", "A partly filled 5f shell has several states in r²SCAN, and a calculation can end in one that is up to 0.1 eV per atom above the lowest, with another gap and another ranking of the magnetic orders.", "The moments on plutonium are the spins alone, without the orbital moment, which opposes the spin and is usually as large or larger. The real moments on plutonium, and their order, may be quite different, or they may vanish.", "r²SCAN puts the filled 5f levels of plutonium too high and the empty ones too low, which can close a gap.", "Without a U, r²SCAN can turn an insulating oxide or halide with moments into a metal.", "r²SCAN can give a metal moments that are too large, or that the real one lacks, and can choose the wrong order."], "caution": "Some of these results are doubtful; see the notes after them.", "structure": {"cell": {"a": 7.432, "b": 6.912, "c": 7.195, "beta": 94.03}, "sites": [["Ag", "2a", 0, 0, 0], ["Bi", "4i", 0.4556, 0, 0.2343], ["Pu", "2c", 0, 0, 0.5], ["O", "4g", 0, 0.2948, 0], ["O", "4h", 0, 0.284, 0.5], ["O", "4i", 0.1626, 0, 0.2384], ["O", "4i", 0.1987, 0, 0.6642]], "relaxed_in": "r²SCAN", "starting_structure": "a calculated one from the Alexandria database"}, "values": {"magnetic_order": "antiferromagnetic", "kind_of_order_is_decided_in_this_method": false, "net_moment_μB_per_formula_unit": 0.0, "site_moments_μB": {"Pu": [1.02, -1.02], "O2": [0.06, -0.06], "O4": [0.05, -0.05]}, "with_spin_orbit": {"sizes_of_spin_moments_μB": {"Pu": 0.94}}, "without_it_on_the_same_k_points": {"sizes_of_spin_moments_μB": {"Pu": 1.02}}, "list_of_orders": [{"order": "the ground state's order (spins opposed in half of the Pu–Pu pairs at 5.07 Å and none at 7.20 Å)", "energy_meV_per_magnetic_atom": -0.8}, {"order": "spins opposed in all of the Pu–Pu pairs at 5.07 Å and all at 7.20 Å", "energy_meV_per_magnetic_atom": -0.7}, {"order": "spins opposed in half of the Pu–Pu pairs at 5.07 Å and all at 7.20 Å", "energy_meV_per_magnetic_atom": -0.6}, {"order": "spins opposed in all of the Pu–Pu pairs at 5.07 Å and none at 7.20 Å", "energy_meV_per_magnetic_atom": -0.6}, {"order": "parallel spins", "energy_meV_per_magnetic_atom": 0}]}, "ground_state": {"method": "r²SCAN", "program": "dft", "energy_above_hull_meV_per_atom": 74}, "notes_on_the_results": {"notes": ["By their coarse meshes of k-points, the list's energies can be several meV off.", "The magnetic order is undecided, since the lowest states are too close to rank with confidence. One of them has a net moment of 1.0 μB per formula unit, and the values are for another. Spins are opposed in half of the Pu–Pu pairs at 5.07 Å and in all at 6.91 Å. The spins form alternating (110) layers, 5.1 Å apart.", "This is the lowest state found from seven collinear starts. The list's distances and energies, per Pu, are from rougher runs with fewer k-points, on the structure relaxed from parallel spins. With the full k-points, and relaxed only where that promised a gain, this state lies 0.9 meV per Pu below parallel spins. Relaxing this order promised next to no gain, so its structure is the one to which the parallel start relaxed. The list leaves out further states, from −0.3 up."]}}